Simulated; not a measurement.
{"formula": "ScAuIn2", "space_group": "P4/mmm", "property": "Mössbauer parameters", "of": {"nucleus": "197Au"}, "method": {"name": "r²SCAN", "program": "dft", "known_error": "Those of linear gold(I) were 11 to 38% too small, and those of square-planar gold(III) up to 1.9 mm/s off, most of all where the measured one is near zero."}, "notes": ["Spin–orbit coupling is left out, which can move the gradients at and beside Au and In. In our tests it moved some heavy elements' by next to nothing, and Bi's in Bi₂Se₃ by over half.", "The line was fitted to shifts from −1.47 to +2.45 mm/s, so one outside that range may be further off."], "structure": {"cell": {"a": 4.362, "c": 4.339}, "sites": [["Sc", "1a", 0, 0, 0], ["Au", "1c", 0.5, 0.5, 0], ["In", "2e", 0, 0.5, 0.5]], "relaxed_in": "r²SCAN", "starting_structure": "a calculated one from the Alexandria database"}, "values": {"sites": {"Au": {"isomer_shift_mm_per_s": null, "quadrupole_splitting_mm_per_s": 0.62, "Vzz_1e21_V_per_m2": 5.88, "asymmetry": 0, "Vzz_axis": "along c"}}}, "ground_state": {"method": "r²SCAN", "program": "dft", "energy_above_hull_meV_per_atom": 66, "magnetic_order": "none"}, "notes_on_the_results": {"notes": ["The parameters are for atoms at rest. Velocities are for the γ ray of 77.3 keV. The splitting has the sign of eQVzz, for the ground level's tabulated quadrupole moment Q of +547 mb (Stone, IAEA, INDC(NDS)-0833, 2021).", "At Au the isomer shift comes out as +3.39 mm/s.", "By Löwdin's projections in the DFT code, Au's d orbitals hold 9.63 electrons, and dxy + dx²−y² − (dxz + dyz)/2 − dz² is −0.03, with z along the axis of Vzz. These counts move charge from anions to cations, so they compare only between sites with like neighbours, and to about 0.03 electron. A positive imbalance makes Vzz more positive, but uneven p orbitals, which aren't counted, often outweigh it.", "The isomer shift is against a source in Pt, from the density at the nucleus by a straight line that is fitted to the measured shifts of 12 sites. It misses those by nearly a fifth of their range, so the shift isn't given as a value."]}, "run_times": {"this_property": ["r²SCAN single point with electric field gradients (4 atoms, 11,664 k-points): 90 s on 4 vCPUs (Intel Xeon).", "r²SCAN single point with electric field gradients on a coarser k-mesh as a check (4 atoms, 4,704 k-points): 22 s on 4 vCPUs (Intel Xeon).", "r²SCAN single point (4 atoms, 2,592 k-points): 57 s on 4 vCPUs (Intel Xeon).", "Together these used 11 vCPU-minutes."]}}